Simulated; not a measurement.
{"formula": "CsLiTiO3", "space_group": "Cmcm", "property": "effective masses", "method": {"name": "r²SCAN without spin–orbit coupling or phonons, as the bare bands' conductivity masses, averaged over each edge's carriers at 300 K", "program": "The DFT code and BoltzTraP2 26.3.1", "known_error": "In our tests against HSE06 with spin–orbit coupling, r²SCAN's mean masses were 8% off for the electrons of 12 semiconductors and 13% off for the holes of nine, which were mostly too light."}, "notes": ["A carrier's mass is the harmonic mean over directions.", "The distance to the next band is the least at one k-point, among the states within 0.1 eV of the edge.", "Coordinates of k are in the reciprocal axes of the conventional cell.", "The remaining notes are on the crystal's structure and ground state.", "In a wide-gap oxide of Ti, V, Nb, Ta, Mo or W, the gap in r²SCAN is typically 0 to 15% below the measured edge of absorption, by our tests."], "values": {"electron_mass_mₑ": 2.0, "electron_masses_by_direction_mₑ": {"along c": 1.0, "along a": 2.1, "along b": 45}, "electron_density_of_states_mass_mₑ": 3.3, "effective_density_of_conduction_states_at_300_K_per_cm3": 1.5e+20, "conduction_bottom_at": "Γ", "distance_to_the_next_conduction_band_eV": 0.69, "hole_mass_mₑ": 2.9, "hole_masses_by_direction_mₑ": {"along c": 1.3, "along b": 8.0, "along a": 8.7}, "hole_density_of_states_mass_mₑ": 5.4, "effective_density_of_valence_states_at_300_K_per_cm3": 3.1e+20, "valence_top_at": "near k = (0.28, 1, 0)", "distance_to_the_next_valence_band_eV": 0.01}, "structure": {"cell": {"a": 5.501, "b": 13.589, "c": 5.434}, "sites": [["Cs", "4c", 0, 0.2508, 0.25], ["Li", "4c", 0, 0.5146, 0.25], ["Ti", "4c", 0, 0.958, 0.25], ["O", "4c", 0, 0.8303, 0.25], ["O", "8e", 0.2344, 0, 0]], "relaxed_in": "r²SCAN", "starting_structure": "a calculated one from the Alexandria database"}, "ground_state": {"method": "r²SCAN", "program": "dft", "energy_above_hull_meV_per_atom": 31, "magnetic_order": "none"}, "run_times": {"this_property": ["r²SCAN single point with band energies, 2 runs (12 atoms, 48 k-points): 7 s (bands at 2 k-points) and 13 s (bands at 58 k-points) on 4 vCPUs (Intel Xeon).", "r²SCAN single point with band energies, 4 runs (12 atoms, 48 k-points): from 8 s to 18 s (both of those: bands at 320 k-points) on 16 vCPUs, summing to 59 s.", "BoltzTraP2, band interpolation and Boltzmann transport (12 atoms, 6 bands, 518 irreducible k-points): 7 s on 4 vCPUs (AMD EPYC).", "Together these used 18 vCPU-minutes."]}}